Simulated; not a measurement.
{"property": "cleavage", "host": "HfC", "host_structure": "rock-salt", "plane": "(2 1 0)", "series": ["The cleavage of rock-salt HfC", "The cleavage of rock-salt crystals on (2 1 0)"], "definition": "The work of separation is the energy to part the crystal at a cut, per unit area, and so is the sum of the two new faces' energies. The rigid one moves the two sides apart with no atom relaxed, and the traction is its slope with the opening. The cut is the one with the lowest relaxed work that was found in the plane's own cell, and the lowest work also counts any wider cell that was searched. Griffith's toughness is the stress intensity at which a sharp mode-I crack on this plane releases the lowest work, by anisotropic elasticity in plane strain. It is given as a range over the directions of the crack's front. It leaves out lattice trapping and plastic flow, so a ductile metal's real toughness is far higher. The z axis is the plane's normal, so a slab's upper face is (2 1 0).", "method": "r²SCAN in VASP 6.6.1 (a patched build), on 30 atoms that are 15.6 Å thick, in a cell of 4.64 × 5.68 Å at 66°, with about 12.5 Å of vacuum once they're apart. The learned potential PET-MAD ranked 2 cuts of the plane's own cell, and searched the lowest for other forms, in 34 relaxations from shakes and bursts of heat. It searched 2 doubled cells likewise, for reconstructions and stepped cuts, in 750 more. r²SCAN then relaxed the starts that are listed, and every value and structure here is DFT's. No atom was added or removed, and a reconstruction of a longer period would be missed. Proposed forms in which a layer peels off were left out, since in a metastable crystal they begin another phase. So were clean faces on which the search's heat or hard shakes had put an atom on another element's site, or sunk one metal below another, which takes diffusion. The slab's middle, with 6 of its atoms, was held as in the crystal. The rest was relaxed on 45 k-points, and the energy is on 100 k-points, with Methfessel–Paxton smearing of 0.2 eV and, where its faces differ, a dipole correction. A relaxation had that only if the slab has a gap and its two vacuum levels differ by over 1 eV. The closed cell has the same points in the plane, and its cut was opened by lengthening its third vector, with fewer points along that as it opens, which can move the curve's tail by up to 3% of the work. All values are from plane waves to 600 eV and the PAW datasets Hf_sv_GW and C_GW_new. Stresses were corrected for the basis's Pulay stress. Moments, parallel on each face, were tried on any d elements among the atoms that lose bonds, and then also on any C or N that loses about three or more. A magnetic state is given if it's over 4 meV lower, so where moments are just setting in, a traction can be too high by a few per cent of the peak. PBEsol, RPBE and r²SCAN+rVV10 repeated the key energies, and the traction at r²SCAN's peak, as single points on its structures, strained to their own lattices, but for r²SCAN+rVV10, which is on r²SCAN's. The other functionals had the starting moments of r²SCAN's magnetic states, and tried no others. Bader's charges are from critic2. Neighbours are listed out to 2.83 Å, or to 1.22 times the nearest one's distance if that is more, and gaps are those on the k-mesh. There is no spin–orbit coupling, zero-point motion or temperature.", "known_errors": "The main method missed its check against published measurements, most of them taken from abstracts or at second hand: Griffith's toughness was off by 64% (1.3 MPa√m) at the median of 12 measured planes of metallic crystals, and too low in 9, as plastic flow adds to the real one, and the order was right in 60% of the pairs whose measurements differ by over 30%. The plane of lowest toughness was one that is seen to cleave most readily in 36 of 47 crystals. In a sample of planes, a finer k-mesh or a thicker slab moved the work by under 1%, but by 3% where a face reconstructs deeply. Single points in a second code, our DFT code, on the same structures gave most works within 2%, and all within about 4%. With dispersion a slab still attracts its images: twice the vacuum raised such functionals' works by up to 0.013 J/m², which is 3% of a layered crystal's. A harder search of the wider cells was then added wherever a wider form competes, except in metallic elements, but such a plane may have a still lower one. The traction is that of the cut of the lowest rigid work, and on the learned potential another cut's peak is over 10% lower in 4% of planes.", "rigid_work_of_separation_J_per_m2": {"r2SCAN": 6.79, "PBEsol": 6.84, "RPBE": 5.81, "r2SCAN+rVV10": 7.38}, "relaxed_work_of_separation_J_per_m2": {"r2SCAN": 5.76, "PBEsol": 5.95, "RPBE": 4.88, "r2SCAN+rVV10": 6.36}, "relaxed_work_of_separation_in_a_wider_cell_J_per_m2": {"r2SCAN": 5.29, "PBEsol": 5.5, "RPBE": 4.4, "r2SCAN+rVV10": 5.93}, "agreement_on_the_lowest_work": "The methods span 1.53 J/m², or 29% of their mean size.", "peak_traction_GPa": {"r2SCAN": 41.9, "PBEsol": 42.6, "RPBE": 37.0, "r2SCAN+rVV10": 43.4}, "agreement_on_the_traction": "The methods span 6.4 GPa, or 16% of their mean size.", "opening_at_the_peak_r2SCAN_ang": 0.6, "Griffith_toughness_r2SCAN_MPa_sqrt_m": [1.6, 1.61], "stiffness_along_the_normal_r2SCAN_GPa": 519, "cut": {"bonds_broken_in_the_cell": "6 Hf–C of 2.32 Å", "outermost_atoms": "1 Hf + 1 C on both faces", "gap_between_its_atomic_planes_ang": 1.04, "bonds_broken_per_nm2": 24.9, "rigid_work_per_broken_bond_r2SCAN_eV": 1.7}, "perfect_crystal_r2SCAN": {"space_group": "Fm-3m (225)", "conventional_cell_to_which_the_indices_refer": {"a_ang": 4.641}, "atoms": [{"element": "Hf", "neighbours_ang": "6 C at 2.320", "bader_charge_e": 2.01}, {"element": "C", "neighbours_ang": "6 Hf at 2.320", "bader_charge_e": -2.01}]}, "rigid_opening_r2SCAN": {"columns": ["opening_ang", "energy_J_per_m2", "traction_GPa"], "rows": ["0 | 0.0 | 0.0", "0.15 | 0.186 | 22.8", "0.3 | 0.629 | 35.0", "0.45 | 1.202 | 40.6", "0.6 | 1.824 | 41.9", "0.8 | 2.645 | 39.8", "1.05 | 3.573 | 34.2", "1.4 | 4.611 | 25.3", "1.9 | 5.598 | 14.9", "2.6 | 6.303 | 6.38", "3.6 | 6.66 | 1.77", "apart | 6.786 | –"]}, "starts_on_the_coarser_mesh_r2SCAN": [{"start": "the rigid cut", "work_J_per_m2": 5.76, "ended": "as the one given"}, {"start": "a shake of the best", "work_J_per_m2": 5.76}, {"start": "the potential's lowest", "cells": 2, "cut": "another, which is stepped", "work_J_per_m2": 5.29, "ended": "as the one given"}], "relaxed_slab_r2SCAN": {"work_function_eV": 3.79, "outermost_atoms_of_either_face": [{"element": "C", "depth_ang": 0.0, "moved_outwards_ang": -0.07, "moved_sideways_ang": 0.13, "neighbours_ang": "1 Hf at 2.160, 1 Hf at 2.259, 2 Hf at 2.321", "bader_charge_e": -1.84}, {"element": "Hf", "depth_ang": 0.04, "moved_outwards_ang": -0.12, "moved_sideways_ang": 0.13, "neighbours_ang": "1 C at 2.091, 1 C at 2.192, 2 C at 2.321", "bader_charge_e": 1.86}, {"element": "C", "depth_ang": 1.01, "moved_outwards_ang": -0.04, "moved_sideways_ang": 0.08, "neighbours_ang": "1 Hf at 2.091, 1 Hf at 2.291, 1 Hf at 2.309, 2 Hf at 2.322", "bader_charge_e": -1.89}, {"element": "Hf", "depth_ang": 1.08, "moved_outwards_ang": -0.11, "moved_sideways_ang": 0.07, "neighbours_ang": "1 C at 2.160, 1 C at 2.189, 1 C at 2.285, 2 C at 2.322", "bader_charge_e": 1.94}, {"element": "C", "depth_ang": 1.89, "moved_outwards_ang": 0.11, "moved_sideways_ang": 0.01, "neighbours_ang": "1 Hf at 2.192, 1 Hf at 2.285, 2 Hf at 2.321, 1 Hf at 2.409, 1 Hf at 2.436", "bader_charge_e": -2.03}], "structure": {"cell_ang": [[4.641, 0.0, 0.0], [2.32, 5.189, 0.0], [0.0, 0.0, 27.0]], "atoms_ang": ["Hf 0.000 -2.978 6.365", "C -2.320 7.397 6.322", "Hf 0.000 -6.297 7.400", "C -2.320 4.066 7.329", "Hf 0.000 -9.375 8.232", "C -2.320 1.027 8.211", "Hf 0.000 -12.451 9.413", "C -2.320 -2.069 9.368", "Hf 0.000 -15.571 10.418", "C -2.320 -5.194 10.385", "Hf 0.000 -18.696 11.427", "C -2.320 -8.315 11.420", "Hf 0.000 -21.792 12.476", "C -2.320 -11.415 12.476", "Hf 0.000 -24.905 13.514", "C -2.320 -14.528 13.514", "Hf 0.000 -28.018 14.552", "C -2.320 -17.641 14.552", "Hf 0.000 -31.114 15.601", "C -2.320 -20.740 15.608", "Hf 0.000 -34.239 16.610", "C -2.320 -23.862 16.643", "Hf 0.000 -37.359 17.615", "C -2.320 -26.987 17.660", "Hf 0.000 -40.435 18.796", "C -2.320 -30.083 18.817", "Hf 0.000 -43.513 19.628", "C -2.320 -33.122 19.699", "Hf 0.000 -46.832 20.662", "C -2.320 -36.453 20.706"]}}, "slab_in_the_wider_cell_r2SCAN": {"cell": "4.64 × 10.38 Å", "sort": "a stepped cut, which shares the atoms otherwise between the sides", "work_function_eV": 3.98, "outermost_atoms_of_either_face": [{"element": "C", "depth_ang": 0.0, "neighbours_ang": "2 Hf at 2.203, 2 Hf at 2.321", "bader_charge_e": -1.86}, {"element": "Hf", "depth_ang": 0.03, "neighbours_ang": "1 C at 2.132, 1 C at 2.156, 2 C at 2.321", "bader_charge_e": 1.9}, {"element": "C", "depth_ang": 0.91, "neighbours_ang": "1 Hf at 2.156, 1 Hf at 2.294, 2 Hf at 2.322, 1 Hf at 2.395", "bader_charge_e": -1.95}, {"element": "Hf", "depth_ang": 0.99, "neighbours_ang": "1 C at 2.205, 2 C at 2.258, 2 C at 2.322", "bader_charge_e": 1.99}, {"element": "C", "depth_ang": 1.87, "neighbours_ang": "1 Hf at 2.132, 1 Hf at 2.305, 2 Hf at 2.322, 1 Hf at 2.351", "bader_charge_e": -1.92}], "structure": {"cell_ang": [[4.641, 0.0, 0.0], [0.0, 10.377, 0.0], [0.0, 0.0, 29.1]], "atoms_ang": ["Hf 0.000 -2.947 6.418", "Hf 2.320 -44.682 21.718", "C -2.321 7.431 6.391", "C 0.000 -34.304 21.806", "Hf 0.000 -53.090 22.684", "Hf 2.320 -0.977 7.384", "C -2.321 -42.713 22.711", "C 0.000 9.399 7.296", "C -2.321 1.049 8.373", "C 0.000 6.357 8.259", "Hf 0.000 -9.366 8.439", "Hf 2.320 -3.984 8.331", "C -2.321 -2.049 9.374", "C 0.000 3.051 9.377", "Hf 0.000 -12.419 9.441", "Hf 2.320 -7.359 9.449", "C -2.321 -5.206 10.283", "C 0.000 0.005 10.410", "Hf 0.000 -15.596 10.282", "Hf 2.320 -10.384 10.453", "C -2.321 -8.283 11.438", "C 0.000 -3.112 11.430", "Hf 0.000 -18.666 11.479", "Hf 2.320 -13.498 11.452", "C -2.321 -11.416 12.480", "C 0.000 -6.215 12.468", "Hf 0.000 -21.794 12.502", "Hf 2.320 -16.593 12.487", "C -2.321 -14.528 13.513", "C 0.000 -9.339 13.513", "Hf 0.000 -24.905 13.513", "Hf 2.320 -19.717 13.513", "C -2.321 -17.641 14.551", "C 0.000 -12.453 14.551", "Hf 0.000 -28.018 14.551", "Hf 2.320 -22.830 14.551", "C -2.321 -20.754 15.589", "C 0.000 -15.566 15.589", "Hf 0.000 -31.131 15.589", "Hf 2.320 -25.943 15.589", "C -2.321 -23.866 16.621", "C 0.000 -18.690 16.633", "Hf 0.000 -34.242 16.599", "Hf 2.320 -29.066 16.614", "C -2.321 -26.999 17.664", "C 0.000 -21.793 17.672", "Hf 0.000 -37.370 17.623", "Hf 2.320 -32.162 17.649", "C -2.321 -30.077 18.818", "C 0.000 -24.910 18.692", "Hf 0.000 -40.441 18.819", "Hf 2.320 -35.275 18.648", "C -2.321 -33.233 19.728", "C 0.000 -27.956 19.725", "Hf 0.000 -43.617 19.660", "Hf 2.320 -38.300 19.652", "Hf 0.000 -46.671 20.663", "Hf 2.320 -41.676 20.770", "C -2.321 -36.331 20.729", "C 0.000 -31.262 20.842"]}}, "run_times": ["r²SCAN relaxation of the crystal, in VASP (2 atoms): 259 s on 16 vCPUs (AMD EPYC).", "a search of cuts and their faces on the learned potential PET-MAD (30 atoms): 123 s on 16 vCPUs (AMD EPYC).", "r²SCAN relaxation of a slab, in VASP, 3 runs (30 to 60 atoms): 1,683 to 4,072 s each on 32 vCPUs (AMD EPYC).", "r²SCAN trial of moments, in VASP, 2 runs (30 to 60 atoms): 980 to 5,274 s each on 32 vCPUs (AMD EPYC).", "r²SCAN relaxation of a slab, from a shake, in VASP (30 atoms): 1,814 s on 32 vCPUs (Intel Xeon).", "r²SCAN single point of the closed cell, in VASP (30 atoms): 756 s on 32 vCPUs (AMD EPYC).", "r²SCAN single point of a slab, in VASP, 4 runs (30 to 60 atoms): 684 to 4,369 s each on 32 vCPUs (AMD EPYC).", "r²SCAN single point of a partly opened cut, in VASP, 10 runs (30 atoms): 520 to 1,141 s each on 32 vCPUs (AMD EPYC, Intel Xeon).", "PBEsol relaxation of the crystal, in VASP (2 atoms): 28 s on 16 vCPUs (Intel Xeon).", "PBEsol single point of the closed cell, in VASP (30 atoms): 718 s on 32 vCPUs (AMD EPYC).", "PBEsol single point of a slab, in VASP, 4 runs (30 to 60 atoms): 588 to 5,337 s each on 32 vCPUs (AMD EPYC, Intel Xeon).", "PBEsol single point of a partly opened cut, in VASP (30 atoms): 832 s on 32 vCPUs (AMD EPYC).", "RPBE relaxation of the crystal, in VASP (2 atoms): 29 s on 16 vCPUs (AMD EPYC).", "RPBE single point of the closed cell, in VASP (30 atoms): 624 s on 32 vCPUs (AMD EPYC).", "RPBE single point of a slab, in VASP, 4 runs (30 to 60 atoms): 610 to 4,262 s each on 32 vCPUs (AMD EPYC, Intel Xeon).", "RPBE single point of a partly opened cut, in VASP (30 atoms): 1,275 s on 32 vCPUs (AMD EPYC).", "r²SCAN+rVV10 single point of the closed cell, in VASP (30 atoms): 694 s on 32 vCPUs (AMD EPYC).", "r²SCAN+rVV10 single point of a slab, in VASP, 4 runs (30 to 60 atoms): 899 to 3,361 s each on 32 vCPUs (AMD EPYC).", "r²SCAN+rVV10 single point of a partly opened cut, in VASP (30 atoms): 1,844 s on 32 vCPUs (AMD EPYC).", "a search of faces in a wider cell on the learned potential PET-MAD, 4 runs (60 atoms): 294 to 1,348 s each on 16 vCPUs (AMD EPYC, Intel Xeon).", "r²SCAN phonons and stiffness of the unstrained crystal, in VASP (32 atoms): 1,386 s on 32 vCPUs (AMD EPYC)."]}